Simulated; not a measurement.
{"formula": "BaCa2WN4", "space_group": "Pbca", "property": "band gap", "method": {"name": "HSE06, without phonons or spin–orbit coupling, but for the values that name the coupling", "program": "dft", "known_error": "In our tests on 150 semiconductors to which it gave 1 to 4 eV, HSE06 missed the measured gap by 0.3 eV on average, and was up to about 1 eV too narrow in ionic ones."}, "notes": ["The change that spin–orbit coupling makes to the gap is from HSE06 made self-consistent with it.", "Coordinates of k are in the reciprocal axes of the conventional cell."], "structure": {"cell": {"a": 9.363, "b": 11.661, "c": 10.233}, "sites": [["Ba", "8c", 0.1801, 0.1215, 0.2383], ["Ca", "8c", 0.0333, 0.1032, 0.6219], ["Ca", "8c", 0.1245, 0.6327, 0.5399], ["W", "8c", 0.1984, 0.1116, 0.9024], ["N", "8c", 0.0592, 0.0092, 0.8441], ["N", "8c", 0.1111, 0.2318, 0.9946], ["N", "8c", 0.179, 0.5279, 0.0101], ["N", "8c", 0.1992, 0.6671, 0.76]], "relaxed_in": "r²SCAN", "starting_structure": "a calculated one from the Materials Project"}, "values": {"band_gap_eV": 3.65, "gap_type": "indirect, but nearly direct", "valence_top_at": "Γ", "conduction_bottom_at": "zone-boundary point k = (0, 0.5, 0)", "least_direct_gap_eV": 3.66, "least_direct_gap_at": "Γ", "band_gap_with_spin_orbit_eV": 3.64, "least_direct_gap_with_spin_orbit_eV": 3.65}, "ground_state": {"method": "r²SCAN", "program": "dft", "energy_above_hull_meV_per_atom": 0, "band_gap_eV": 2.97, "band_gap_with_spin_orbit_eV": 2.96, "magnetic_order": "none"}, "notes_on_the_results": {"notes": ["At their nearest, the two edges' k-points lie 0.27 Å⁻¹ apart."]}, "run_times": {"this_property": ["HSE06 single point with band energies, 2 runs (64 atoms, 4 k-points): 42 s (bands at 2 k-points) and 53 s (bands at 4 k-points) on 32 vCPUs (Intel Xeon).", "HSE06+SOC single point with band energies (64 atoms, 4 k-points, bands at 2 k-points): 5.7 min on 32 vCPUs (Intel Xeon).", "Together these used 3.9 vCPU-hours."]}}